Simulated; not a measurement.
{"film": "amorphous SiO₂ of ordinary density, built by bond switching", "gas": "Kr", "method": "Plane-wave PAW DFT in VASP 6.6.1, at Γ, in fixed periodic cells with one neutral molecule or atom of the gas. The learned potential PET-MAD-S 1.6, with D3, proposed the sites and paths, and chose the optimiser's steps. Any structure here was then relaxed on r²SCAN+rVV10's own forces, with a cutoff of 400 eV and VASP's standard PAW datasets for most non-metals. Those settings also gave the vibrations, and leave multiple bonds such as N₂'s about 1% too long. Energies are single points at those structures, with more accurate datasets and a cutoff of 600 eV, in r²SCAN+rVV10, rev-vdW-DF2, PBE0-D3(BJ) and r²SCAN. The last lacks long-range dispersion, and any of them may prefer another site or path than the first's. Spin is assumed to be absent. Energies have no zero-point or thermal term, unless they say so.", "cells": "The film is modelled by 5 periodic cells, with no surface, which were chosen from 12 for a low energy and a wide gap. Each was built from chosen groups, with no dangling bond, by Wooten, Winer and Weaire's bond switching on our own rough springs, at a chosen 2.2 g/cm³, so its chemistry is assumed, and a deposited film has more defects. The learned potential PET-MAD-S 1.6 then relaxed each, with or without a brief anneal, and kept whichever of 50 or more local disturbances lowered it, and r²SCAN+rVV10 relaxed it to zero stress. This case tried 5 of them, with their atoms relaxed again in VASP.", "check_against_measurements": "This case is in the bond-switched set, which just missed. r²SCAN+rVV10's medians, with zero-point energy, were compared with measurements by marks that were set beforehand. Plain, melt-quenched amorphous SiO₂ passes, against silica glass. For He, Ne, H₂, O₂, Ar and N₂ the barriers to diffusion are off by 0.11 eV (14%) on average, and the permeabilities, at 200 to 1,000 °C, by a factor of 5. With Kr too, the permeabilities' activation energies are off by 0.16 eV (19%). Ar's barriers are too high, and O₂'s and N₂'s too low. SiO₂ of ordinary density that was built by bond switching is too open: its permeabilities are about 30 times too high, and their activation energies just miss their mark of 25%. A looser set of four barriers to diffusion, whose real films may differ from these cells, is off by 44%, and misses its mark of 35%. He's in amorphous ZrSiO₄ is within 1%, and water's is too low by under 10% in SiO₂ and by about a quarter in porous SiCOH, but H₂'s in hydrogenated carbon is six times too high. Against membranes that probably have pores or defects, with no mark, the activation energies of He and H₂ in SiC:H are six to eight times too high, and in the most methylated SiCOH, He's is about 20% too high and CO₂'s a third of the measured one. So a deposited film may pass a gas far more easily than these cells do.", "known_errors": "These are of the barrier to permeation in r²SCAN+rVV10, with percentages of the values' mean size. A case's cells scatter by 0.42 eV (37%) on average, as a standard deviation, so a median of five is itself rough. In cells of 22 films, nearly all of light elements, eight k-points or single points in a second code (our DFT code) each moved it by under 0.01 eV (under 1%) on average. Relaxing at the final settings moved it by 0.02 eV (1%), mostly through one cell that fell by a fifth. In the learned potential, eight copies of the cell with one molecule lowered it by 0.04 eV (3%) on average, and by up to 0.12 eV, in the 20 that converged. A harder search from another seed gave the same value, to 0.03 eV, in 24 of 28 cells, a lower one in two, a higher one in one, and no path in one. ", "film_alone": {"atoms_in_a_cell": {"Si": 36, "O": 72}, "density_g_per_cm3": 2.24, "median_gap_at_Γ_eV": {"r²SCAN+rVV10": 6.28, "rev-vdW-DF2": 5.5, "PBE0-D3(BJ)": 8.31, "r²SCAN": 6.41}}, "definitions": "A cell's path is the lowest that was found on which the gas can go on without end, in any one direction, through the periodic film. A window is a narrow place between two voids, and a top is a maximum of the energy along a path. The barrier to permeation is the highest top's energy minus the free gas's, and is negative where the whole path lies below that. The barrier to diffusion is that top's energy minus the cell's lowest site's, for a gas that has come to equilibrium among the sites. The gas has to stay whole, with no new covalent bond, though it may bind to a metal's ion, and H₂O, NH₃, HF and H₂ to any cation. Nothing here includes pinholes, cracks, grain boundaries, pores wider than a cell or transport after a reaction, any of which can carry far more in a real film. The potential searched the windows, dropping any hop in which the gas reacts, and it alone shows that a path joins up. DFT converged those of its tops that could be the highest, and their rivals, and then relaxed to both sides of the highest. A ring is a loop of the film's bonds at that top. The gas is followed in straight lines from the top to the minima on both sides, and may cross the smallest ring well before or after the top, which counts only if that ring is still whole. A larger ring is also named if one was found around the gas at the top. A top's lowest vibration is taken for the one along the path, and is left out. The gas's vibrations are harmonic, with the film held. One whose force constant is negative or under 0.05 eV/Å² is listed as soft, and is raised to that wherever it's used. The film's strain energy is that of its atoms as they stand, with the gas taken away, minus the relaxed film's. Two of the film's atoms count as bonded up to 0.33 Å beyond their covalent radii's sum, but not a metal to a metal, Si or Ge, nor two cations that only share an edge. A bond is listed as broken or made only if their distance also changes by more than 0.5 Å.", "cells_with_a_value": 5, "median_barrier_to_permeation_eV": {"r²SCAN+rVV10": 1.49, "rev-vdW-DF2": 1.57, "PBE0-D3(BJ)": 1.55, "r²SCAN": 1.79}, "methods_with_dispersion_agree_on_that": {"on_the_sign": true, "spread_eV": 0.08, "as_a_percent_of_r²SCAN+rVV10's": 5}, "median_barrier_to_diffusion_eV": {"r²SCAN+rVV10": 1.66, "rev-vdW-DF2": 1.72, "PBE0-D3(BJ)": 1.73, "r²SCAN": 1.74}, "r²SCAN+rVV10's_medians_with_the_gas's_zero-point_energy_eV": {"permeation": 1.51, "diffusion": 1.68}, "rough_permeability": {"about": "By transition-state theory at each cell's highest top alone: (kT/h) × (q_top/q_gas) × exp(−E/kT) × L²/(3V) ÷ RT. E is the barrier to permeation with no zero-point energy, L the path's repeat and V the cell's volume. q_top is the partition function of the gas's vibrations there, less the lowest, and q_gas the free ideal gas's in a unit volume, both from the bottoms of their wells. Every method takes r²SCAN+rVV10's vibrations. For a dilute gas, the flux through a film is this times the difference in pressure, divided by the thickness. It leaves out other paths and tops, tunnelling, the film's own motion and any change in the film on heating. It's therefore uncertain by a power of ten at best, and by many where the barrier is high, the film is cold or the cells differ.", "median_log10_of_mol_per_m_s_Pa": {"25 °C": {"r²SCAN+rVV10": -40.1, "rev-vdW-DF2": -41.4, "PBE0-D3(BJ)": -41.0, "r²SCAN": -45.1}, "200 °C": {"r²SCAN+rVV10": -30.6, "rev-vdW-DF2": -31.4, "PBE0-D3(BJ)": -31.2, "r²SCAN": -33.8}, "400 °C": {"r²SCAN+rVV10": -25.8, "rev-vdW-DF2": -26.4, "PBE0-D3(BJ)": -26.2, "r²SCAN": -28.1}, "900 °C": {"r²SCAN+rVV10": -20.9, "rev-vdW-DF2": -21.3, "PBE0-D3(BJ)": -21.2, "r²SCAN": -22.2}}, "r²SCAN+rVV10's_in_each_cell": {"25 °C": [-25.9, -48.8, -40.1, -37.9, -42.9], "200 °C": [-21.6, -36.2, -30.6, -29.2, -32.3], "400 °C": [-19.4, -29.7, -25.8, -24.8, -26.9], "900 °C": [-17.1, -23.2, -20.9, -20.3, -21.5]}}, "by_cell": {"cell 1": {"search": "The potential tried 71 windows and relaxed 9 hops among 11 sites, in 7,822 force calls. The path repeats after 12.2 Å. DFT was run at 1 of its 3 tops, and at 0 of rival paths.", "highest_top": {"energy_above_the_free_gas_eV": {"r²SCAN+rVV10": 0.67, "rev-vdW-DF2": 0.77, "PBE0-D3(BJ)": 0.71, "r²SCAN": 0.95}, "r²SCAN+rVV10": {"it_is": "a converged saddle", "zero-point_energy_above_the_free_gas's_eV": 0.02, "gas's_wavenumbers_per_cm": [100, 150], "nearest_contacts_Å": "Kr···O 2.85, Kr···O 2.86, Kr···O 2.93, Kr···O 2.96, Kr···O 2.99, Kr···O 3.15", "gas's_Bader_charge": 0.02, "from_its_centre_to_the_untouched_film's_nearest_atom_Å": 2.59, "film's_largest_move_Å": "O 0.27", "film's_strain_energy_eV": 0.27, "film's_bonds_changed": "none", "film's_atoms_within_4_Å_of_that_centre": "O 0.48 -2.75 -0.60; O -1.84 1.81 -1.23; O 2.63 -1.11 -0.64; O -2.50 0.78 1.37; O 0.96 2.27 1.69; O 2.60 0.16 1.77; Si -2.42 2.02 0.29; O -2.21 -2.48 -0.42; Si 3.41 -0.11 0.37; Si 2.07 -2.62 -0.87; Si 2.04 1.44 2.58; Si -0.97 -3.29 -1.07; O -1.50 3.12 1.04; O 3.50 1.36 -0.31; Si -0.04 3.53 1.62; Si -1.34 2.89 -2.36"}}, "barrier_to_diffusion_eV": {"r²SCAN+rVV10": 0.96, "rev-vdW-DF2": 1.02, "PBE0-D3(BJ)": 0.99, "r²SCAN": 0.99}, "the_step_across_that_top_in_r²SCAN+rVV10": {"gas's_move_Å": 6.8, "film's_largest_move_Å": 0.2, "smallest_ring_found_that_the_gas_passes_through": "Si₈O₈", "larger_ring_found_around_the_gas_at_the_top": "Si₁₀O₁₀", "top_above_the_minima_on_its_two_sides,_at_the_relaxations'_settings_eV": [0.66, 0.77]}}, "cell 2": {"search": "The potential tried 71 windows and relaxed 6 hops among 12 sites, in 7,018 force calls. The path repeats after 11.5 Å. DFT was run at 2 of its 4 tops, and at 0 of rival paths.", "highest_top": {"energy_above_the_free_gas_eV": {"r²SCAN+rVV10": 2.0, "rev-vdW-DF2": 2.07, "PBE0-D3(BJ)": 2.02, "r²SCAN": 2.29}, "r²SCAN+rVV10": {"it_is": "a converged saddle", "zero-point_energy_above_the_free_gas's_eV": 0.02, "gas's_wavenumbers_per_cm": [160, 210], "nearest_contacts_Å": "Kr···O 2.69, Kr···O 2.69, Kr···O 2.70, Kr···O 2.76, Kr···O 2.82, Kr···O 2.91", "gas's_Bader_charge": 0.02, "from_its_centre_to_the_untouched_film's_nearest_atom_Å": 2.22, "film's_largest_move_Å": "O 0.48", "film's_strain_energy_eV": 0.65, "film's_bonds_changed": "none", "film's_atoms_within_4_Å_of_that_centre": "O 0.54 -2.55 0.66; O 0.41 2.55 -0.76; O -1.49 -1.98 -1.07; O -0.84 0.85 -2.49; O 0.60 1.79 2.10; O 0.56 -0.75 2.76; Si 0.24 2.78 0.87; Si 1.26 -1.96 1.95; Si -0.57 -3.09 -0.36; Si -0.60 2.37 -2.03; O 2.72 -1.45 1.42; Si 0.61 0.76 3.34; O -1.37 3.12 1.00; O -2.04 2.97 -1.57; Si -0.88 0.01 -3.86; Si -2.33 -2.10 -2.44"}}, "barrier_to_diffusion_eV": {"r²SCAN+rVV10": 2.32, "rev-vdW-DF2": 2.37, "PBE0-D3(BJ)": 2.34, "r²SCAN": 2.37}, "the_step_across_that_top_in_r²SCAN+rVV10": {"gas's_move_Å": 5.6, "film's_largest_move_Å": 0.2, "smallest_ring_found_that_the_gas_passes_through": "Si₇O₇", "top_above_the_minima_on_its_two_sides,_at_the_relaxations'_settings_eV": [1.98, 2.34]}}, "cell 3": {"search": "The potential tried 71 windows and relaxed 12 hops among 12 sites, in 8,940 force calls. The path repeats after 11.6 Å. DFT was run at 1 of its 4 tops, and at 0 of rival paths.", "highest_top": {"energy_above_the_free_gas_eV": {"r²SCAN+rVV10": 1.49, "rev-vdW-DF2": 1.57, "PBE0-D3(BJ)": 1.55, "r²SCAN": 1.79}, "r²SCAN+rVV10": {"it_is": "a converged saddle", "zero-point_energy_above_the_free_gas's_eV": 0.02, "gas's_wavenumbers_per_cm": [150, 180], "nearest_contacts_Å": "Kr···O 2.68, Kr···O 2.80, Kr···O 2.81, Kr···O 2.85, Kr···O 2.90, Kr···Si 3.03", "gas's_Bader_charge": 0.02, "from_its_centre_to_the_untouched_film's_nearest_atom_Å": 2.3, "film's_largest_move_Å": "O 0.47", "film's_strain_energy_eV": 0.57, "film's_bonds_changed": "none", "film's_atoms_within_4_Å_of_that_centre": "O -1.07 0.91 -2.28; O 1.81 0.96 1.92; O 0.90 -2.02 1.74; O -1.77 -1.99 1.03; O 2.43 1.43 -0.66; Si 2.87 0.69 0.70; O -2.48 1.81 -0.18; Si -2.51 0.90 -1.53; O 2.97 -0.91 0.53; O -2.90 -0.59 -1.10; Si -0.62 -2.38 2.10; Si -2.54 -2.02 -0.39; O -0.38 3.33 0.22; O -1.59 -2.86 -1.40; Si 2.47 -2.15 1.47; O -0.17 -1.73 -3.34; Si -0.20 1.77 -3.32; O 1.02 2.55 -2.59; Si -1.92 3.33 -0.24; Si 2.23 2.79 -1.52; O -0.98 -1.56 3.45"}}, "barrier_to_diffusion_eV": {"r²SCAN+rVV10": 1.62, "rev-vdW-DF2": 1.63, "PBE0-D3(BJ)": 1.65, "r²SCAN": 1.65}, "the_step_across_that_top_in_r²SCAN+rVV10": {"gas's_move_Å": 4.4, "film's_largest_move_Å": 0.5, "smallest_ring_found_that_the_gas_passes_through": "Si₇O₇", "top_above_the_minima_on_its_two_sides,_at_the_relaxations'_settings_eV": [0.88, 0.71]}}, "cell 4": {"search": "The potential tried 71 windows and relaxed 6 hops among 13 sites, in 5,531 force calls. The path repeats after 12.3 Å. DFT was run at 1 of its 4 tops, and at 0 of rival paths.", "highest_top": {"energy_above_the_free_gas_eV": {"r²SCAN+rVV10": 1.37, "rev-vdW-DF2": 1.42, "PBE0-D3(BJ)": 1.4, "r²SCAN": 1.64}, "r²SCAN+rVV10": {"it_is": "a converged saddle", "zero-point_energy_above_the_free_gas's_eV": 0.02, "gas's_wavenumbers_per_cm": [150, 170], "nearest_contacts_Å": "Kr···O 2.65, Kr···O 2.83, Kr···O 2.84, Kr···O 2.84, Kr···O 2.85, Kr···Si 3.25", "gas's_Bader_charge": 0.02, "from_its_centre_to_the_untouched_film's_nearest_atom_Å": 2.27, "film's_largest_move_Å": "O 0.45", "film's_strain_energy_eV": 0.52, "film's_bonds_changed": "none", "film's_atoms_within_4_Å_of_that_centre": "O 0.54 0.63 -2.52; O -0.29 0.38 2.79; O 1.08 2.31 1.24; O -1.27 -2.40 -0.84; O -1.26 -1.87 1.75; Si 0.69 1.67 2.70; O 2.28 2.08 -1.20; Si 2.10 1.01 -2.39; Si -0.65 -1.18 3.06; O 1.39 -2.91 -0.88; Si 0.00 -2.87 -1.73; Si 2.48 2.29 0.38; Si -1.86 -2.83 0.61; Si -0.13 -0.46 -3.49; O 0.25 -1.96 -3.04; O 3.06 -0.25 -2.03; O -1.72 -0.35 -3.31; O 3.45 1.18 1.12"}}, "barrier_to_diffusion_eV": {"r²SCAN+rVV10": 1.66, "rev-vdW-DF2": 1.72, "PBE0-D3(BJ)": 1.73, "r²SCAN": 1.74}, "the_step_across_that_top_in_r²SCAN+rVV10": {"gas's_move_Å": 5.3, "film's_largest_move_Å": 0.4, "smallest_ring_found_that_the_gas_passes_through": "Si₇O₇", "top_above_the_minima_on_its_two_sides,_at_the_relaxations'_settings_eV": [1.04, 1.66]}}, "cell 5": {"search": "The potential tried 71 windows and relaxed 6 hops among 12 sites, in 7,050 force calls. The path repeats after 11.9 Å. DFT was run at 1 of its 2 tops, and at 0 of rival paths.", "highest_top": {"energy_above_the_free_gas_eV": {"r²SCAN+rVV10": 1.67, "rev-vdW-DF2": 1.72, "PBE0-D3(BJ)": 1.73, "r²SCAN": 1.97}, "r²SCAN+rVV10": {"it_is": "a converged saddle", "zero-point_energy_above_the_free_gas's_eV": 0.02, "gas's_wavenumbers_per_cm": [90, 190], "nearest_contacts_Å": "Kr···O 2.70, Kr···O 2.72, Kr···O 2.79, Kr···O 2.85, Kr···Si 3.13, Kr···O 3.18", "gas's_Bader_charge": 0.02, "from_its_centre_to_the_untouched_film's_nearest_atom_Å": 2.04, "film's_largest_move_Å": "O 0.70", "film's_strain_energy_eV": 0.93, "film's_bonds_changed": "none", "film's_atoms_within_4_Å_of_that_centre": "O -0.26 0.88 2.54; O 1.07 -1.71 -1.82; O 0.31 0.77 -2.66; O -2.50 0.83 1.08; Si 1.38 -0.43 -2.77; O 2.14 -0.35 2.32; Si 0.78 -0.17 3.16; O 1.48 -2.93 0.53; Si -1.86 1.13 2.52; Si -3.33 1.03 -0.28; Si 2.05 -2.67 -0.96; O -2.63 2.10 -1.27; O 0.07 -1.60 3.24; O 2.82 0.18 -2.27; O 3.66 0.42 0.36; O -3.59 -0.39 -1.04; Si 3.81 -0.34 -1.08"}}, "barrier_to_diffusion_eV": {"r²SCAN+rVV10": 1.96, "rev-vdW-DF2": 1.96, "PBE0-D3(BJ)": 2.0, "r²SCAN": 2.0}, "the_step_across_that_top_in_r²SCAN+rVV10": {"gas's_move_Å": 6.1, "film's_largest_move_Å": 0.1, "smallest_ring_found_that_the_gas_passes_through": "Si₈O₈", "top_above_the_minima_on_its_two_sides,_at_the_relaxations'_settings_eV": [1.91, 1.89]}}}, "run_times": ["r²SCAN+rVV10 relaxation and vibrations of the free gas, in VASP (1 atoms): 47 s on 16 vCPUs (AMD EPYC).", "single points in r²SCAN+rVV10, then rev-vdW-DF2, then r²SCAN, then PBE0-D3(BJ), in VASP, 16 runs (1 to 109 atoms): 177 to 1,802 s each on 16 vCPUs (AMD EPYC, Intel Xeon).", "r²SCAN+rVV10 relaxation of the film alone, in VASP, 9 runs (108 atoms): 242 to 495 s each on 16 vCPUs (AMD EPYC, Intel Xeon).", "the search for sites and paths with the learned potential PET-MAD-S 1.6, 5 runs (109 atoms): 776 to 1,827 s each on 16 vCPUs (AMD EPYC, Intel Xeon).", "r²SCAN+rVV10 relaxation of the gas at a site, in VASP, 15 runs (109 atoms): 156 to 554 s each on 16 vCPUs (AMD EPYC, Intel Xeon).", "r²SCAN+rVV10 search for the saddle at a top, in VASP, 6 runs (109 atoms): 328 to 571 s each on 16 vCPUs (AMD EPYC, Intel Xeon).", "r²SCAN+rVV10 relaxations from both sides of the highest top, in VASP, 5 runs (109 atoms): 1,055 to 2,291 s each on 16 vCPUs (AMD EPYC).", "single points in r²SCAN+rVV10, in VASP, 10 runs (108 atoms): 192 to 399 s each on 16 vCPUs (AMD EPYC, Intel Xeon).", "r²SCAN+rVV10 vibrations of the gas in the held film, in VASP, 10 runs (109 atoms): 427 to 671 s each on 16 vCPUs (AMD EPYC, Intel Xeon)."]}